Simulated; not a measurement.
{"formula": "RbNaHgCl4", "space_group": "P2_1/m", "property": "orbital make-up of the electronic states", "method": {"name": "r²SCAN+rVV10, with Löwdin's projections of the states", "program": "our DFT code", "known_error": "In our tests on 61 crystals, our DFT code and VASP agreed within 0.05 eV on a centre and 1 point on a share nine times in ten, but another choice of orbitals often changes a share by 10 to 60% of itself, and typically moves a centre by 0.1 eV, or by 0.3 for an early metal's d and 0.7 for a metal's p."}, "notes": ["Our DFT code projects the states on free atoms' orbitals, made orthogonal by Löwdin's method, and our own script averages over energy, so counts and shares are approximate.", "A shell's centre is the mean energy of the middle 80% of its filled states, over all its element's atoms, and its marks are the means around their 10% and 90% points. Its count includes its share of the bonds, so a formally empty shell has one too.", "Energies are from the valence-band top, and states are counted down to −17 eV. A shell may have gaps between its marks, so its centre is a mean and needn't be a level. Weight in a distant band can pull a mark far out, and the centre too.", "The shares of the highest filled and the lowest empty state are means over any states that are degenerate with them. Those within 0.3 eV can differ, since a flatter band nearby can outweigh that state.", "These states are calculated without spin–orbit coupling, which would split Hg 5d and Rb 4p.", "The remaining notes are on the crystal's structure and ground state.", "The gap of a halide in r²SCAN+rVV10 is typically 25 to 35% too narrow, by our tests."], "caution": "Some of these results are doubtful; see the notes after them.", "structure": {"cell": {"a": 6.469, "b": 7.193, "c": 8.849, "beta": 102.89}, "sites": [["Rb", "2e", 0.2053, 0.25, 0.044], ["Na", "2e", 0.1278, 0.25, 0.505], ["Hg", "2e", 0.7036, 0.25, 0.6778], ["Cl", "2e", 0.509, 0.25, 0.4128], ["Cl", "2e", 0.659, 0.25, 0.9418], ["Cl", "4f", -0.0196, 0.506, 0.2837]], "relaxed_in": "r²SCAN+rVV10", "starting_structure": "a calculated one from the Alexandria database"}, "values": {"filled_shells": {"Rb 4p": {"electrons_per_atom": 6.0, "centre_eV": -8.66, "lower_mark_eV": -8.7, "upper_mark_eV": -8.6}, "Hg 5d": {"electrons_per_atom": 9.9, "centre_eV": -5.22, "lower_mark_eV": -5.7, "upper_mark_eV": -3.4}, "Cl 3p": {"electrons_per_atom": 5.7, "centre_eV": -1.19, "lower_mark_eV": -3.1, "upper_mark_eV": -0.3}}, "shares_within_0.3_eV_of_the_valence_band_top_percent": {"Cl 3p": 91, "Hg 5d": 7, "the rest": 1}, "shares_within_0.3_eV_of_the_conduction_band_bottom_percent": {"Cl 3p": 30, "Hg 5d": 2, "the rest": 68}, "shares_of_the_highest_filled_state_percent": {"Cl 3p": 95, "Hg 5d": 5, "the rest": 1}, "shares_of_the_lowest_empty_state_percent": {"Cl 3p": 27, "Hg 5d": 2, "the rest": 71}}, "ground_state": {"method": "r²SCAN+rVV10", "program": "our DFT code", "energy_above_hull_meV_per_atom": 69, "magnetic_order": "none"}, "notes_on_the_results": {"notes": ["The highest energy at which Rb 4p holds most of the states is −8.59 eV, and the next band begins 2.80 eV above that.", "The rest of the states lies in shells that aren't named, such as most elements' outer s, or in no orbital, as between the atoms. At the conduction-band bottom it is so large that the named shells are a poor description. Most metals' empty p shells aren't projected on, so their neighbours' counts and shares take in part of that weight."]}, "run_times": {"this_property": ["Our DFT code, r²SCAN+rVV10 single point with density of states (14 atoms, 48 k-points, 504-point k-mesh for the density of states): 48 s on 16 vCPUs (Intel Xeon)."]}}